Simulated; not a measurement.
{"formula": "RbNpO3", "space_group": "Pm-3m", "property": "altermagnetism and spin splitting", "method": {"name": "r²SCAN+U (U = 1 eV on Np)", "program": "dft", "known_error": "Its classing of a given order agreed with a second analysis for all 137 antiferromagnets in our tests, so it is as sure as the calculated order and structure."}, "notes": ["In the calculated order, spins are opposed in all of the Np–Np pairs at 4.31 Å and in none at 6.10 Å. The real crystal's pattern can be another.", "The values leave out spin–orbit coupling.", "The remaining notes are on the crystal's structure and ground state.", "The moments on neptunium are the spins alone, without the orbital moment, which opposes the spin and is usually as large or larger. The real moments on neptunium, and their order, may be quite different, or they may vanish.", "With spin–orbit coupling a gap in r²SCAN+U is usually too narrow, so it needn't be nearer the real one than the gap without.", "r²SCAN+U can choose the wrong magnetic order, or give one to a crystal that really has none."], "caution": "The crystal's structure or ground state is in some doubt; see the notes after the results.", "structure": {"cell": {"a": 4.313}, "sites": [["Rb", "1a", 0, 0, 0], ["Np", "1b", 0.5, 0.5, 0.5], ["O", "3c", 0, 0.5, 0.5]], "relaxed_in": "r²SCAN+U (U = 1 eV on Np)", "starting_structure": "a calculated one from the Materials Project"}, "values": {"is_altermagnet": false, "largest_spin_moment_within_a_sphere_μB": 1.88}, "ground_state": {"method": "r²SCAN+U", "program": "dft", "energy_above_hull_meV_per_atom": 59, "magnetic_order": "antiferromagnetic"}, "notes_on_the_results": {"notes": ["It isn't an altermagnet, since a translation takes one spin's atoms to the other's, which makes the two spins' bands the same at every k-point. None of the orders that were searched is one.", "The remaining notes are on the crystal's structure and ground state.", "An order of the f orbitals strains the crystal by up to 0.9%, which is averaged out in the structure that is given."]}}